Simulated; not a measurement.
{"formula": "Ca3Mg2Ag4", "space_group": "C2/m", "property": "relaxed structure and formation energy", "method": {"name": "r²SCAN", "program": "dft", "known_error": "On alloys and other crystals with few anions or none in our tests, it missed measured formation enthalpies by 0.05 eV per atom and volumes by 1.5% on average. Its competing phases and elements may have used any of our builds. Put on one zero, their energies agreed within 0.13 meV per atom in nine of ten, but about one magnetic run in fifty ended in another state."}, "notes": ["A learned potential took the relaxation's first steps, and DFT finished it. No distortion of lower symmetry was looked for, except any that an order of spins or orbitals brings, so the crystal may be unstable against one.", "The hull is built from a list of measured and predicted phases of these elements, in the same method. Most of those were relaxed by a learned potential and then loosely by DFT, which in a few left the potential's cell as it was.", "In our tests the cohesive energies of 22 transition metals missed by 0.4 eV per atom on average, and a compound carries its elements' errors in proportion.", "The states at the Fermi level are averaged over about 0.1 eV.", "A label such as Ca1 counts that element's sites, in the structure's order.", "The formation energy is relative to fcc Ca, hcp Mg and fcc Ag.", "Our list of phases has no other structure of this formula, so none was compared."], "values": {"formation_energy_eV_per_atom": -0.245, "energy_above_hull_meV_per_atom": 28, "cohesive_energy_eV_per_atom": 2.59, "band_gap_eV": 0.0, "states_at_fermi_level_per_eV_per_atom": 0.51, "unenhanced_sommerfeld_coefficient_mJ_per_K2_per_mol_of_atoms": 1.21, "density_g_per_cm3": 4.43, "volume_Å3_per_atom": 25.0, "magnetic_order": "none", "dimensions_of_bonding": 3, "is_polar": false, "nearest_neighbours_Å": {"Mg–Ag": 2.76, "Ca–Ag": 3.08}, "neighbours": {"Ca1": "8 Ag (2 at 3.16, 4 at 3.34 and 2 at 3.61 Å) and 6 Mg (4 at 3.74 and 2 at 3.78 Å)", "Ca2": "6 Ag at 3.08 to 3.28 Å, 4 Mg (1 at 3.46, 2 at 3.56 and 1 at 3.59 Å) and 3 Ca (1 at 3.61 and 2 at 3.92 Å)", "Mg": "5 Ag (2 at 2.76, 1 at 2.79 and 2 at 2.80 Å) and 7 Ca at 3.46 to 3.78 Å [distorted icosahedron]", "Ag1": "2 Mg at 2.80 Å, 2 Ag at 2.84 and 3.14 Å and 6 Ca at 3.14 to 3.61 Å", "Ag2": "3 Mg (2 at 2.76 and 1 at 2.79 Å), 3 Ag (2 at 2.87 and 1 at 3.14 Å) and 4 Ca (1 at 3.08, 1 at 3.16 and 2 at 3.34 Å)"}, "lowest_mixture_of_other_formulas": [{"formula": "CaAg", "space_group": "Pnma", "share_of_atoms": 0.444, "formation_energy_eV_per_atom": -0.308, "structure_is_by_analogy": true}, {"formula": "CaMgAg", "space_group": "Pnma", "share_of_atoms": 0.333, "formation_energy_eV_per_atom": -0.267, "structure_is_from": "OQMD"}, {"formula": "MgAg", "space_group": "Pm-3m", "share_of_atoms": 0.222, "formation_energy_eV_per_atom": -0.211, "structure_is_from": "the Materials Project"}], "energy_above_that_mixture_meV_per_atom": 28}, "structure": {"cell": {"a": 10.74, "b": 4.584, "c": 9.203, "beta": 96.74}, "sites": [["Ca", "2a", 0, 0, 0], ["Ca", "4i", 0.3738, 0, 0.6134], ["Mg", "4i", 0.3203, 0, 0.2206], ["Ag", "4i", 0.0835, 0, 0.6315], ["Ag", "4i", 0.2765, 0, 0.9153]], "relaxed_in": "r²SCAN", "before_relaxation": {"source": "a calculated one from the Alexandria database", "space_group": "C2/m", "cell": {"a": 10.661, "b": 4.67, "c": 9.209, "beta": 96.05}, "sites": [["Ca", "2a", 0, 0, 0], ["Ca", "4i", 0.3722, 0, 0.6108], ["Mg", "4i", 0.3207, 0, 0.2202], ["Ag", "4i", 0.0806, 0, 0.6352], ["Ag", "4i", 0.2795, 0, 0.915]]}}, "notes_on_the_results": {"notes": ["The CaAg in the mixture lies 2 meV per atom below a measured form, which is in space group Cmcm (COD 1509163).", "The relaxed crystal is itself among the listed phases, one from Alexandria.", "No lower state came from starting with parallel spins."]}, "run_times": {"relaxation_and_ground_state": ["The learned potential PET-MAD, first guess at the structure, which DFT may not use (9 atoms): 13 s on 4 vCPUs (AMD EPYC).", "r²SCAN single point, 2 runs (9 atoms): 12 s (160 k-points, light settings) and 19 s (50 k-points, spin-polarised) on 4 vCPUs (AMD EPYC).", "r²SCAN single point, 3 runs (9 atoms): from 9 s to 13 s (both of those: 160 k-points, spin-polarised, light settings) on 16 vCPUs (AMD EPYC), summing to 34 s.", "r²SCAN relaxation, 2 runs (9 atoms, 5 steps): 14 s (200 k-points) and 27 s (432 k-points) on 16 vCPUs (AMD EPYC).", "r²SCAN single point with band energies (9 atoms, 225 k-points, bands at 264 k-points): 16 s on 16 vCPUs (AMD EPYC).", "Together these used 27 vCPU-minutes."]}}